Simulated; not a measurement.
{"formula": "BaSr2F6", "space_group": "I4/mmm", "property": "lattice thermal conductivity", "of": {"temperature_K": 600}, "method": {"name": "the phonons' Boltzmann equation with three-phonon, four-phonon and isotope scattering, and wave-like tunnelling between branches, on forces from r²SCAN", "program": "The DFT code, phono3py 4.13 and FourPhonon 1.3, with our own scripts for the force constants", "known_error": "In our tests near 300 K, some in PBEsol, crystals that were too anharmonic for this method or had imaginary modes came out at 0.3 to 4 times the measured value."}, "notes": ["Ba and Sr are ordered here on sites with like surroundings, over which a real sample may mix them at random. The conductivity is the ordered model's. Scattering by disorder is left out, so the disordered alloy's may be several times lower, above all where it mixes unlike masses.", "An element's sites are numbered in the order in which the structure lists them.", "Wavevectors q are in the reciprocal axes of the conventional cell.", "The remaining notes are on the crystal's structure and ground state.", "The gap of a halide in r²SCAN is typically 25 to 35% too narrow, by our tests."], "caution": "Some of these results are doubtful; see the notes after them.", "structure": {"cell": {"a": 4.177, "c": 17.895}, "sites": [["Ba", "2a", 0, 0, 0], ["Sr", "4e", 0, 0, 0.3295], ["F", "4d", 0, 0.5, 0.25], ["F", "8g", 0, 0.5, 0.0904]], "relaxed_in": "r²SCAN", "starting_structure": "a calculated one from the Alexandria database"}, "values": {"conductivity_W_per_m_K": null}, "ground_state": {"method": "r²SCAN", "program": "dft", "energy_above_hull_meV_per_atom": 14, "magnetic_order": "none"}, "notes_on_the_results": {"notes": ["The conductivity isn't settled, since in displacements as large as thermal motion's at 600 K the cubic forces are 30.2% of the harmonic ones, and we trust force constants of the lattice at rest only up to 30%. Its phonons' widths are on average 6.5% of their frequencies. The fitted force constants give no imaginary phonon.", "The solution itself came to 2.74 W/(m K), as a mean over directions. That and the figures below may be far off, and count as no values. In our tests, crystals that were too anharmonic mostly came out at 0.4 to 0.9 times their measured conductivities, but CuI at 4 times. The force constants were fitted to the forces in 86 randomly displaced supercells, with Born charges found by perturbation theory with r²SCAN.", "By direction, the solution came to 3.05 W/(m K) in the plane of a and b, and 2.10 along c.", "The heat capacity is 2.33 MJ/(m³ K). In displacements as large as classical thermal motion's, the cubic forces are 30% of the harmonic ones. The strongest bonds set that figure, which says little of a loosely held atom. Over all the modes, most of which carry little heat, the phonons' widths are on average 6.5% of their frequencies. Four-phonon collisions make 15% of the scattering of those that carry the heat.", "Half of the heat is carried by phonons below 56 cm⁻¹, and nine tenths below 199, in a spectrum that reaches 372. Half is carried by free paths of over 13 nm, in modes that hold 1.1% of the heat capacity. Half is carried by phonons that are faster than 2.5 km/s, and half by those that live longer than 5.1 ps. These medians follow whichever modes still carry the heat, so more scattering can raise them.", "By frequency, in steps of 25 cm⁻¹ from zero, the shares of the heat are 15, 30, 19, 12, 6, 5, 1, 2, 5 and 3%, with 2% above 250. By branch, counted from the lowest at each wavevector, the first 6 carry 19, 28, 23, 5, 6 and 4%, and the other 21 together 17%.", "These are the 8 modes with the largest shares of the heat on this mesh of 1,014 wavevectors, each with its number of equivalent wavevectors, its frequency, speed and lifetime, and their joint share: branch 2 at q = (1/13, 0, 0), ×4, 17 cm⁻¹, 2.7 km/s, 98 ps, 5.7%; branch 3 at q = (1/13, 0, 0), ×4, 30 cm⁻¹, 4.8 km/s, 21 ps, 3.8%; branch 2 at q = (1/13, 0, 1/3), ×8, 23 cm⁻¹, 2.6 km/s, 35 ps, 3.3%; branch 3 at q = (0, 0, 1/3), ×2, 31 cm⁻¹, 5.0 km/s, 29 ps, 3.0%; branch 3 at q = (1/13, 1/13, 0), ×4, 42 cm⁻¹, 4.7 km/s, 18 ps, 2.8%; branch 3 at q = (1/13, 0, 1/3), ×8, 42 cm⁻¹, 4.8 km/s, 8.9 ps, 2.8%; branch 1 at q = (1/13, 0, 1/3), ×8, 22 cm⁻¹, 2.5 km/s, 27 ps, 2.4%; branch 2 at q = (1/13, 1/13, 1/3), ×8, 28 cm⁻¹, 2.6 km/s, 28 ps, 2.3%. The modes nearest Γ also stand for the longer waves that the mesh misses, so their shares, and those of the lowest frequencies, depend on the mesh.", "It would be 18% higher without four-phonon scattering, the same with one isotope of each element, and 1% lower by relaxation times, which treat every collision as resisting the flow. Tunnelling between modes gives 13% of it, or 0.36 W/(m K), which is left out of the shares of the heat above. Our own correction for the longest sound waves, which phono3py's mesh samples poorly, gives 11% of the conductivity. In grains of 100 nm, whose walls scatter every phonon, it is 2.18 W/(m K), or 80% as much. That includes 0.36 W/(m K) of tunnelling, which was calculated again with the walls' scattering added to the modes' widths. Of the heat in those grains, tunnelling aside, half is carried below 70 cm⁻¹ and nine tenths below 212, and the lowest three branches carry 61%. With tunnelling, the conductivity within such a grain is 2.45 W/(m K) along a, 2.45 along b and 1.64 along c. Tunnelling isn't calculated again for the mean values without four-phonon scattering and with one isotope of each element, but is held at 0.36 W/(m K).", "By the fitted force constants, the lowest optical mode at Γ is 84 cm⁻¹, moving the atoms mostly perpendicular to c, with 52% of its kinetic energy on Ba, 31% on Sr and 16% on F (12% on F1); and the lowest mode of the waves that double the cell, at the zone-boundary point q = (0, 0, 1), is 43 cm⁻¹, moving the atoms mostly perpendicular to c, with 64% of its kinetic energy on Ba, 22% on F (21% on F2) and 15% on Sr. A mode can be low because its atoms are heavy, so these shares needn't show which atom is held most loosely.", "At 600 K its phonons are strongly damped. Heat then also shifts their frequencies, which is left out, and can change the value by a third or more.", "A separate calculation of its harmonic spectrum, by frozen waves, found no imaginary mode at its own wavevectors."]}, "run_times": {"this_property": ["Drawing of randomly displaced supercells: 1 s on 4 vCPUs (AMD EPYC).", "r²SCAN single point, 66 runs: from 8 s (27 atoms, 6 k-points) to 25 s (36 atoms, 12 k-points) on 4 vCPUs (AMD EPYC), summing to 19 min.", "r²SCAN single point, 24 runs (45 atoms): from 6 s to 13 s (both of those: 2×2×2 k-mesh) on 16 vCPUs (AMD EPYC), summing to 3.7 min.", "r²SCAN DFPT permittivity and Born charges with their ground state (9 atoms, 64 k-points, further k-points of its own for the field's response): 15 s on 4 vCPUs (AMD EPYC).", "phono3py and FourPhonon, phonon Boltzmann transport with three-phonon scattering and randomly sampled four-phonon processes, after a fit of force constants to given forces (9 atoms, 1,014 three-phonon q-points): 3.2 min on 16 vCPUs (AMD EPYC).", "Together these used 3.1 vCPU-hours."]}}